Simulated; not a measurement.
{"series": "The Hf–Sb system: Hall coefficients", "what_changes": "the structure, and the share of Sb where the formulas differ", "about": "These values are gathered from the members' own records, and the series may have further members that aren't given here. A pair of members is compared in the methods that have both. The methods disagree on it if two put it in opposite orders, each by more than any stated margin, and it's otherwise too close to tell if one is within that margin. Signs are counted likewise. A percentage is null where the mean size is within the margin. Agreement between methods doesn't show that they're right.", "quantities": [{"quantity": "the mean weak-field Hall coefficient at 295 K, for equal mean free paths, in 1e-10 m³/C", "methods_and_checks": ["Plane-wave PAW DFT, on perfect crystals at zero pressure, some of which may really be disordered, or stable only at another pressure or temperature. The main method is r²SCAN. Every method takes the main one's 0 K lattice. The transport is semiclassical, and the scattering isn't calculated: all states are assumed to have equal paths. The mean is a third of the Hall tensor's trace, and is negative for electrons. Our Hall coefficients missed their lab check, which was fixed beforehand for equal paths. In 15 nonmagnetic compounds at room temperature, two of them silicides and none an aluminide, the main method's differed from the measured ones by a median 59%, with one sign wrong, and 5 of 14 elements' signs were wrong too. For equal times the compounds' differed by 57%, with no sign wrong. With the phonons' own scattering they differed by 39%, with no sign wrong, in the 14 that gave a value. Most of the measurements are of films or were read off figures, and three doubtful ones were left out. Other studies of three of our worst misses, which we looked for only afterwards, differ from those used by up to tenfold and lie nearer to ours, so these figures may overstate our errors up to twofold."], "members": [{"member": "Hf3Sb (I-4)", "note": "In HSE06 the program warned of a possible lower state, with a gap or unpaired spins, though true metals can get that warning too. None was searched for. In r²SCAN its ρλ differs 2.1-fold between directions, so a polycrystal's Hall coefficient can lie far from this mean.", "r²SCAN": -7.41, "PBEsol": -4.09, "LAK": -7.98, "HSE06": -11.9, "r²SCAN with spin–orbit coupling": -7.77}, {"member": "HfSb (Cmcm)", "note": "In HSE06 the program warned of a possible lower state, with a gap or unpaired spins, though true metals can get that warning too. None was searched for. The mean Hall coefficient's sign depends on the scattering: r²SCAN's for equal paths is the opposite of that for equal times, and so may be wrong.", "r²SCAN": 3.29, "PBEsol": 3.37, "LAK": 3.24, "HSE06": 3.84, "r²SCAN with spin–orbit coupling": 3.43}, {"member": "HfSb (P2_13)", "note": "In HSE06 the program warned of a possible lower state, with a gap or unpaired spins, though true metals can get that warning too. None was searched for. The mean Hall coefficient's sign depends on the scattering: r²SCAN's for equal paths is the opposite of that for equal times, and so may be wrong. In r²SCAN its bands' parts of the mean Hall coefficient for equal paths nearly cancel, so unequal scattering could change even its sign.", "r²SCAN": 1.01, "PBEsol": 0.856, "LAK": 0.987, "HSE06": 1.09, "r²SCAN with spin–orbit coupling": 0.668}, {"member": "HfSb2 (P4/nmm)", "note": "At 0 K, finer settings move r²SCAN's Hall tensor for equal times by over 5% of its largest component. In r²SCAN its ρλ differs 3.6-fold between directions, so a polycrystal's Hall coefficient can lie far from this mean.", "r²SCAN": 3.38, "PBEsol": 2.78, "LAK": 3.91, "HSE06": 4.0, "r²SCAN with spin–orbit coupling": -1.49}, {"member": "HfSb2 (Pnnm)", "note": "The mean Hall coefficient's sign depends on the scattering: r²SCAN's for equal paths is the opposite of that for equal times, and so may be wrong. In r²SCAN its bands' parts of the mean Hall coefficient for equal paths nearly cancel, so unequal scattering could change even its sign. In r²SCAN its ρλ differs 2.1-fold between directions, so a polycrystal's Hall coefficient can lie far from this mean.", "r²SCAN": 23.0, "PBEsol": 14.5, "LAK": 18.1, "HSE06": 36.7, "r²SCAN with spin–orbit coupling": 11.2}], "agreement": {"margin": 0.05, "all methods": {"on_each_member's_sign": {"agree": 4, "disagree": 1}, "on_each_pair's_order": {"agree": 8, "disagree": 2}}, "PBEsol against r²SCAN": {"on_each_member's_sign": {"agree": 5, "disagree": 0}, "on_each_pair's_order": {"agree": 9, "disagree": 1}, "mean_difference": -1.17, "mean_absolute_difference_as_percent_of_the_mean_size": 33.2, "mean_absolute_difference_in_changes_between_members_as_percent_of_their_mean_size": 38.5}, "LAK against r²SCAN": {"on_each_member's_sign": {"agree": 5, "disagree": 0}, "on_each_pair's_order": {"agree": 10, "disagree": 0}, "mean_difference": -1.0, "mean_absolute_difference_as_percent_of_the_mean_size": 15.9, "mean_absolute_difference_in_changes_between_members_as_percent_of_their_mean_size": 18.1}, "HSE06 against r²SCAN": {"on_each_member's_sign": {"agree": 5, "disagree": 0}, "on_each_pair's_order": {"agree": 10, "disagree": 0}, "mean_difference": 2.09, "mean_absolute_difference_as_percent_of_the_mean_size": 51.0, "mean_absolute_difference_in_changes_between_members_as_percent_of_their_mean_size": 58.4}, "r²SCAN with spin–orbit coupling against r²SCAN": {"on_each_member's_sign": {"agree": 4, "disagree": 1}, "on_each_pair's_order": {"agree": 8, "disagree": 2}, "mean_difference": -3.45, "mean_absolute_difference_as_percent_of_the_mean_size": 46.0, "mean_absolute_difference_in_changes_between_members_as_percent_of_their_mean_size": 45.0}}}, {"quantity": "the mean weak-field Hall coefficient at 295 K, for equal relaxation times, in 1e-10 m³/C", "methods_and_checks": ["Plane-wave PAW DFT, on perfect crystals at zero pressure, some of which may really be disordered, or stable only at another pressure or temperature. The main method is r²SCAN. Every method takes the main one's 0 K lattice. The transport is semiclassical, and the scattering isn't calculated: all states are assumed to have equal times. The mean is a third of the Hall tensor's trace, and is negative for electrons. Our Hall coefficients missed their lab check, which was fixed beforehand for equal paths. In 15 nonmagnetic compounds at room temperature, two of them silicides and none an aluminide, the main method's differed from the measured ones by a median 59%, with one sign wrong, and 5 of 14 elements' signs were wrong too. For equal times the compounds' differed by 57%, with no sign wrong. With the phonons' own scattering they differed by 39%, with no sign wrong, in the 14 that gave a value. Most of the measurements are of films or were read off figures, and three doubtful ones were left out. Other studies of three of our worst misses, which we looked for only afterwards, differ from those used by up to tenfold and lie nearer to ours, so these figures may overstate our errors up to twofold."], "members": [{"member": "Hf3Sb (I-4)", "note": "In HSE06 the program warned of a possible lower state, with a gap or unpaired spins, though true metals can get that warning too. None was searched for. In r²SCAN its ρλ differs 2.1-fold between directions, so a polycrystal's Hall coefficient can lie far from this mean.", "r²SCAN": -13.9, "PBEsol": -12.7, "LAK": -13.2, "HSE06": -16.3, "r²SCAN with spin–orbit coupling": -12.7}, {"member": "HfSb (Cmcm)", "note": "In HSE06 the program warned of a possible lower state, with a gap or unpaired spins, though true metals can get that warning too. None was searched for. The mean Hall coefficient's sign depends on the scattering: r²SCAN's for equal paths is the opposite of that for equal times, and so may be wrong.", "r²SCAN": -0.712, "PBEsol": -1.79, "LAK": -0.752, "HSE06": 0.647, "r²SCAN with spin–orbit coupling": -0.628}, {"member": "HfSb (P2_13)", "note": "In HSE06 the program warned of a possible lower state, with a gap or unpaired spins, though true metals can get that warning too. None was searched for. The mean Hall coefficient's sign depends on the scattering: r²SCAN's for equal paths is the opposite of that for equal times, and so may be wrong. In r²SCAN its bands' parts of the mean Hall coefficient for equal paths nearly cancel, so unequal scattering could change even its sign.", "r²SCAN": -0.521, "PBEsol": -0.61, "LAK": -0.584, "HSE06": -0.4, "r²SCAN with spin–orbit coupling": -1.64}, {"member": "HfSb2 (P4/nmm)", "note": "At 0 K, finer settings move r²SCAN's Hall tensor for equal times by over 5% of its largest component. In r²SCAN its ρλ differs 3.6-fold between directions, so a polycrystal's Hall coefficient can lie far from this mean.", "r²SCAN": 0.605, "PBEsol": 0.445, "LAK": 0.376, "HSE06": -1.94, "r²SCAN with spin–orbit coupling": -5.14}, {"member": "HfSb2 (Pnnm)", "note": "The mean Hall coefficient's sign depends on the scattering: r²SCAN's for equal paths is the opposite of that for equal times, and so may be wrong. In r²SCAN its bands' parts of the mean Hall coefficient for equal paths nearly cancel, so unequal scattering could change even its sign. In r²SCAN its ρλ differs 2.1-fold between directions, so a polycrystal's Hall coefficient can lie far from this mean.", "r²SCAN": -25.2, "PBEsol": -26.0, "LAK": -24.3, "HSE06": -19.6, "r²SCAN with spin–orbit coupling": -45.0}], "agreement": {"margin": 0.05, "all methods": {"on_each_member's_sign": {"agree": 3, "disagree": 2}, "on_each_pair's_order": {"agree": 7, "disagree": 3}}, "PBEsol against r²SCAN": {"on_each_member's_sign": {"agree": 5, "disagree": 0}, "on_each_pair's_order": {"agree": 10, "disagree": 0}, "mean_difference": -0.185, "mean_absolute_difference_as_percent_of_the_mean_size": 8.1, "mean_absolute_difference_in_changes_between_members_as_percent_of_their_mean_size": 8.1}, "LAK against r²SCAN": {"on_each_member's_sign": {"agree": 5, "disagree": 0}, "on_each_pair's_order": {"agree": 10, "disagree": 0}, "mean_difference": 0.254, "mean_absolute_difference_as_percent_of_the_mean_size": 4.7, "mean_absolute_difference_in_changes_between_members_as_percent_of_their_mean_size": 4.6}, "HSE06 against r²SCAN": {"on_each_member's_sign": {"agree": 3, "disagree": 2}, "on_each_pair's_order": {"agree": 7, "disagree": 3}, "mean_difference": 0.427, "mean_absolute_difference_as_percent_of_the_mean_size": 29.4, "mean_absolute_difference_in_changes_between_members_as_percent_of_their_mean_size": 30.8}, "r²SCAN with spin–orbit coupling against r²SCAN": {"on_each_member's_sign": {"agree": 4, "disagree": 1}, "on_each_pair's_order": {"agree": 7, "disagree": 3}, "mean_difference": -5.08, "mean_absolute_difference_as_percent_of_the_mean_size": 68.3, "mean_absolute_difference_in_changes_between_members_as_percent_of_their_mean_size": 73.6}}}, {"quantity": "the transverse magnetoresistance at 295 K, in 10 T and for a path of 10 nm, in %", "methods_and_checks": ["Plane-wave PAW DFT, on perfect crystals at zero pressure, some of which may really be disordered, or stable only at another pressure or temperature. The main method is r²SCAN. Every method takes the main one's 0 K lattice. The transport is semiclassical, and the scattering isn't calculated: all states are assumed to have equal paths. It's a mean over three axes at right angles, and has no lab check."], "members": [{"member": "Hf3Sb (I-4)", "note": "In HSE06 the program warned of a possible lower state, with a gap or unpaired spins, though true metals can get that warning too. None was searched for.", "r²SCAN": 2.5, "PBEsol": 2.7, "LAK": 2.5, "HSE06": 2.1, "r²SCAN with spin–orbit coupling": 2.7}, {"member": "HfSb (Cmcm)", "note": "In HSE06 the program warned of a possible lower state, with a gap or unpaired spins, though true metals can get that warning too. None was searched for.", "r²SCAN": 1.2, "PBEsol": 1.3, "LAK": 1.2, "HSE06": 1.0, "r²SCAN with spin–orbit coupling": 2.4}, {"member": "HfSb (P2_13)", "note": "In HSE06 the program warned of a possible lower state, with a gap or unpaired spins, though true metals can get that warning too. None was searched for.", "r²SCAN": 0.79, "PBEsol": 0.77, "LAK": 0.8, "HSE06": 0.79, "r²SCAN with spin–orbit coupling": 1.5}, {"member": "HfSb2 (P4/nmm)", "r²SCAN": 1.5, "PBEsol": 1.6, "LAK": 1.8, "HSE06": 1.8, "r²SCAN with spin–orbit coupling": 1.3}, {"member": "HfSb2 (Pnnm)", "r²SCAN": 3.9, "PBEsol": 4.1, "LAK": 3.5, "HSE06": 4.0, "r²SCAN with spin–orbit coupling": 3.2}], "agreement": {"margin": 0.01, "all methods": {"on_each_member's_sign": {"agree": 5, "disagree": 0}, "on_each_pair's_order": {"agree": 8, "disagree": 2}}, "PBEsol against r²SCAN": {"on_each_member's_sign": {"agree": 5, "disagree": 0}, "on_each_pair's_order": {"agree": 10, "disagree": 0}, "mean_difference": 0.116, "mean_absolute_difference_as_percent_of_the_mean_size": 6.3, "mean_absolute_difference_in_changes_between_members_as_percent_of_their_mean_size": 7.2}, "LAK against r²SCAN": {"on_each_member's_sign": {"agree": 5, "disagree": 0}, "on_each_pair's_order": {"agree": 10, "disagree": 0}, "mean_difference": -0.018, "mean_absolute_difference_as_percent_of_the_mean_size": 7.2, "mean_absolute_difference_in_changes_between_members_as_percent_of_their_mean_size": 18.7}, "HSE06 against r²SCAN": {"on_each_member's_sign": {"agree": 5, "disagree": 0}, "on_each_pair's_order": {"agree": 10, "disagree": 0}, "mean_difference": -0.04, "mean_absolute_difference_as_percent_of_the_mean_size": 10.1, "mean_absolute_difference_in_changes_between_members_as_percent_of_their_mean_size": 22.6}, "r²SCAN with spin–orbit coupling against r²SCAN": {"on_each_member's_sign": {"agree": 5, "disagree": 0}, "on_each_pair's_order": {"agree": 8, "disagree": 2}, "mean_difference": 0.242, "mean_absolute_difference_as_percent_of_the_mean_size": 30.4, "mean_absolute_difference_in_changes_between_members_as_percent_of_their_mean_size": 62.6}}}]}